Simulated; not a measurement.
{"formula": "Rb3AuCl6", "space_group": "P2_1/c", "property": "electric field gradients and quadrupole couplings", "method": {"name": "r²SCAN+rVV10", "program": "dft", "known_error": "These runs use's own PAW data, which differ from the ground state's."}, "notes": ["The gradients are for atoms at rest. Vzz is the tensor's principal value of largest size. A coupling is the size of eQVzz/h, for the isotope's tabulated quadrupole moment Q (Stone, IAEA, INDC(NDS)-0833, 2021). A site's number counts its element's sites in the structure's order.", "Spin–orbit coupling is left out, which can move the gradients at and beside Au. In our tests it moved some heavy elements' by next to nothing, and Bi's in Bi₂Se₃ by over half.", "The remaining notes are on the crystal's structure and ground state.", "In our tests on compounds of Rh, Ir, Pd, Pt or Au with oxygen or a halogen, the gap in r²SCAN+rVV10 was typically 30 to 50% narrower than HSE06's, which may itself be too wide."], "caution": "Some of these results are doubtful; see the notes after them.", "structure": {"cell": {"a": 4.186, "b": 9.055, "c": 15.835, "beta": 91.07}, "sites": [["Rb", "2a", 0, 0, 0], ["Rb", "4e", -0.004, 0.2327, 0.7274], ["Au", "2d", 0.5, 0, 0.5], ["Cl", "4e", 0.1435, 0.0833, 0.3979], ["Cl", "4e", 0.4997, 0.5193, 0.671], ["Cl", "4e", 0.5052, 0.7293, 0.9364]], "relaxed_in": "r²SCAN+rVV10", "starting_structure": "a calculated one from the Alexandria database"}, "values": {"sites": {"Rb1": {"Vzz_1e21_V_per_m2": -1.93, "asymmetry": 0.62, "isotope": "87Rb", "quadrupole_coupling_size_MHz": 6.24, "highest_NQR_line_MHz": 3.32}, "Rb2": {"Vzz_1e21_V_per_m2": 2.39, "asymmetry": 1.0, "isotope": "87Rb", "quadrupole_coupling_size_MHz": 7.73, "highest_NQR_line_MHz": 4.46}, "Au": {"Vzz_1e21_V_per_m2": -3.86, "asymmetry": 0.25, "Vzz_axis": "at 86° to its shortest bond (to Cl)", "isotope": "197Au", "quadrupole_coupling_size_MHz": 51.1, "highest_NQR_line_MHz": 25.8}, "Cl1": {"Vzz_1e21_V_per_m2": 27.2, "asymmetry": 0.08, "isotope": "35Cl", "quadrupole_coupling_size_MHz": 53.7, "highest_NQR_line_MHz": 26.9}, "Cl2": {"Vzz_1e21_V_per_m2": 2.05, "asymmetry": 0.29, "isotope": "35Cl", "quadrupole_coupling_size_MHz": 4.06, "highest_NQR_line_MHz": 2.06}, "Cl3": {"Vzz_1e21_V_per_m2": 26.6, "asymmetry": 0.09, "isotope": "35Cl", "quadrupole_coupling_size_MHz": 52.6, "highest_NQR_line_MHz": 26.3}}}, "ground_state": {"method": "r²SCAN+rVV10", "program": "dft", "energy_above_hull_meV_per_atom": 19, "magnetic_order": "none"}, "notes_on_the_results": {"notes": ["By Löwdin's projections in the DFT code, Au's d orbitals hold 9.25 electrons, and dxy + dx²−y² − (dxz + dyz)/2 − dz² is −0.59, with z along the axis of Vzz. These counts move charge from anions to cations, so they compare only between sites with like neighbours, and to about 0.03 electron. A positive imbalance makes Vzz more positive, but uneven p orbitals, which aren't counted, often outweigh it.", "The gradient at Au is less sure than the known error says. Those of linear gold(I) were 11 to 38% too small, and those of square-planar gold(III) up to 1.9 mm/s off, most of all where the measured one is near zero.", "Where the asymmetry is near 1, Vzz's sign and axis say little.", "The remaining notes are on the crystal's structure and ground state.", "The crystal's relaxation moved far from the starting structure."]}, "run_times": {"this_property": ["r²SCAN+rVV10 single point with electric field gradients (20 atoms, 64 k-points): 71 s on 4 vCPUs (Intel Xeon).", "r²SCAN+rVV10 single point (20 atoms, 64 k-points): 31 s on 16 vCPUs (Intel Xeon).", "Together these used 13 vCPU-minutes."]}}